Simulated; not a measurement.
{"formula": "TlLu(CO3)2", "space_group": "C2/c", "property": "band gap under pressure", "method": {"name": "r²SCAN, from cells of slightly less and more volume with the shape and atoms relaxed, at 0 K", "program": "dft", "known_error": "In our tests of r²SCAN on nine mostly stiff crystals without moments, the gap's dE/d ln V was on average 1.0 eV from the measured one and its dE/dP 7 meV per GPa, though a soft crystal's error per GPa can be many times that."}, "notes": ["The slopes leave out spin–orbit coupling, which can change them.", "The remaining notes are on the crystal's structure and ground state.", "The gap in r²SCAN is typically 20 to 30% too narrow, by our tests.", "With spin–orbit coupling a gap in r²SCAN is usually too narrow, so it needn't be nearer the real one than the gap without."], "caution": "Some of these results are doubtful; see the notes after them.", "values": {"gap_slope_with_pressure_meV_per_GPa": null, "gap_slope_with_log_volume_eV": null, "least_direct_gap_slope_with_log_volume_eV": null, "hydrostatic_bulk_modulus_GPa": 39.7}, "structure": {"cell": {"a": 8.698, "b": 9.857, "c": 6.881, "beta": 108.09}, "sites": [["Tl", "4e", 0, 0.1018, 0.25], ["Lu", "4e", 0, 0.6622, 0.25], ["C", "8f", 0.2081, 0.3874, 0.2247], ["O", "8f", 0.094, 0.3302, 0.0827], ["O", "8f", 0.1594, 0.1769, 0.6918], ["O", "8f", 0.1907, 0.4925, 0.7845]], "relaxed_in": "r²SCAN", "starting_structure": "a guess, made by putting other elements into another crystal's structure, and relaxing or resizing it with learned potentials"}, "ground_state": {"method": "r²SCAN", "program": "dft", "energy_above_hull_meV_per_atom": 0, "band_gap_eV": 4.76, "band_gap_with_spin_orbit_eV": 4.45, "magnetic_order": "none"}, "notes_on_the_results": {"notes": ["With 2% less and more volume (steps of 0.02 in ln V), and the shape and atoms relaxed, the pressure changes by +0.83 and −0.75 GPa, which is a bulk modulus of 39.7 GPa. Each 1% of volume changes a by 0.29%, b by 0.06% and c by 0.79%, and the angles too.", "The r²SCAN gap changes by +46 meV when squeezed and by −56 meV when stretched. Those make no single slope. The squeezed side alone gives a dE/d ln V of −2.30 eV and the stretched side −2.80, and neither counts as a result.", "The least direct gap changes by +53 meV when squeezed and by −70 meV when stretched. Those make no single slope. The squeezed side alone gives a dE/d ln V of −2.63 eV and the stretched side −3.51, and neither counts as a result."]}, "run_times": {"this_property": ["r²SCAN relaxation in a fixed cell, 9 runs (20 atoms, 144 k-points): from 11 s (4 steps) to 45 s (6 steps) on 16 vCPUs, summing to 3.3 min.", "r²SCAN single point with band energies, 3 runs (20 atoms, 45 k-points, bands at 58 k-points): 5 to 13 s each on 16 vCPUs, summing to 28 s.", "Together these used 60 vCPU-minutes."]}}